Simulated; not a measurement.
{"formula": "As2Te3O11", "space_group": "P-1", "property": "Seebeck coefficient against doping and temperature", "of": {"carriers": "holes"}, "method": {"name": "Boltzmann equation at a constant relaxation time, on HSE06's bands with spin–orbit coupling, as our own script fitted them to its levels and r²SCAN's", "program": "The DFT code and BoltzTraP2 26.3.1", "known_error": "In our only tests with gaps over 1 eV in r²SCAN, on three oxides and TiCoSb, whose gaps reach 2.2 eV, it fell short of all 14 measured coefficients, typically by a third. Our checks add no k-points between the lines that a note describes, so a value can occasionally be off by several times what they show, above all where many bands cross near an edge, as in a supercell."}, "notes": ["Each mass is that of one parabolic band with as many holes and the same conductivity or Seebeck coefficient.", "The values without an axis are for grains of all orientations side by side. In so low a symmetry the axes are the conductivity's principal ones, which are found anew at each doping and temperature.", "While one sign of carrier conducts, the coefficient depends on how the relaxation time changes with energy, and not on its length. The second set of values has scattering in proportion to the density of states, which in doped crystals missed measurements by more, nearly always falling short, and sometimes had the wrong sign.", "Doping only moves the Fermi level in the static crystal's bands, which is crude at 10²¹ per cm³. Phonon drag and polarons are left out, and whether the crystal can be so doped or so heated isn't calculated.", "The remaining notes are on the crystal's structure and ground state.", "The gap in r²SCAN+rVV10 is typically 20 to 30% too narrow, by our tests."], "caution": "Some of these results are doubtful; see the notes after them.", "values": {"net_doping_per_cm3": [1e+18, 1e+19, 1e+20, 1e+21], "seebeck_coefficient_microvolt_per_K": {"300 K": [632, 434, 242, 92], "600 K": [729, 531, 334, 154], "900 K": [776, 578, 380, 188]}, "seebeck_coefficient_with_scattering_by_density_of_states_microvolt_per_K": {"300 K": [579, 381, 190, 47], "600 K": [673, 475, 279, 104], "900 K": [727, 529, 332, 146]}, "seebeck_coefficient_by_axis_microvolt_per_K": {"best conducting": {"300 K": [636, 438, 244, 80], "600 K": [723, 525, 328, 149], "900 K": [774, 576, 379, 191]}, "second": {"300 K": [630, 432, 241, 106], "600 K": [737, 539, 343, 158], "900 K": [778, 580, 382, 184]}, "third": {"300 K": [623, 425, 231, 103], "600 K": [729, 531, 335, 160], "900 K": [777, 579, 381, 190]}}, "conductivity_over_relaxation_time_1e18_per_ohm_m_s": {"300 K": [0.012, 0.12, 1.1, 8.3], "600 K": [0.0088, 0.088, 0.86, 7.5], "900 K": [0.0071, 0.071, 0.71, 6.4]}, "conductivity_over_relaxation_time_by_axis_1e18_per_ohm_m_s": {"best conducting": {"300 K": [0.018, 0.18, 1.7, 13], "600 K": [0.013, 0.13, 1.3, 11], "900 K": [0.01, 0.1, 1.0, 9.3]}, "second": {"300 K": [0.013, 0.13, 1.2, 9.4], "600 K": [0.01, 0.1, 0.99, 8.9], "900 K": [0.0084, 0.084, 0.83, 7.6]}, "third": {"300 K": [0.0045, 0.045, 0.42, 2.8], "600 K": [0.0032, 0.032, 0.32, 2.8], "900 K": [0.0027, 0.027, 0.26, 2.4]}}, "fermi_level_below_the_valence_band_top_eV": {"300 K": [-0.13, -0.07, -0.01, 0.09], "600 K": [-0.32, -0.2, -0.08, 0.07], "900 K": [-0.54, -0.36, -0.18, 0.02]}, "conductivity_mass_in_electron_masses": {"300 K": [2.4, 2.4, 2.5, 3.4], "600 K": [3.2, 3.2, 3.3, 3.8], "900 K": [3.9, 3.9, 4.0, 4.4]}, "seebeck_mass_in_electron_masses": {"300 K": [2.9, 2.9, 2.9, 3.3], "600 K": [3.1, 3.1, 3.1, 3.2], "900 K": [3.0, 3.0, 3.0, 2.9]}, "highest_power_factor_over_relaxation_time_1e10_W_per_m_K2_s": {"300 K": 7.7, "600 K": 18, "900 K": 23}, "doping_at_that_power_factor_per_cm3": {"300 K": 3e+20, "600 K": 9e+20, "900 K": 1e+21}, "seebeck_coefficient_at_that_power_factor_microvolt_per_K": {"300 K": 155, "600 K": 162, "900 K": 188}, "gap_of_these_bands_eV": 4.59}, "structure": {"cell": {"a": 6.539, "b": 7.63, "c": 10.301, "alpha": 68.09, "beta": 82.15, "gamma": 77}, "sites": [["As", "2i", 0.1869, 0.096, 0.1122], ["As", "2i", 0.3082, 0.3871, 0.3912], ["Te", "2i", 0.1843, 0.7559, 0.5182], ["Te", "2i", 0.2721, 0.6022, 0.8474], ["Te", "2i", 0.2888, 0.0445, 0.7941], ["O", "2i", 0.0308, 0.9323, 0.1516], ["O", "2i", 0.0543, 0.3113, 0.1167], ["O", "2i", 0.153, 0.2222, 0.4419], ["O", "2i", 0.1684, 0.5978, 0.4031], ["O", "2i", 0.2059, 0.5322, 0.6834], ["O", "2i", 0.2416, 0.8473, 0.6893], ["O", "2i", 0.2996, 0.1491, 0.9454], ["O", "2i", 0.3298, 0.7923, 0.9303], ["O", "2i", 0.3756, 0.9963, 0.2284], ["O", "2i", 0.4086, 0.4332, 0.2249], ["O", "2i", 0.4952, 0.2972, 0.5115]], "relaxed_in": "r²SCAN+rVV10", "starting_structure": "a calculated one from the Materials Project"}, "ground_state": {"method": "r²SCAN+rVV10", "program": "dft", "energy_above_hull_meV_per_atom": 0, "magnetic_order": "none"}, "notes_on_the_results": {"notes": ["The bands are r²SCAN's, corrected by a fit to HSE06's own levels at 37 k-points. Near the edges the fit misses a point that is left out of it by about 4 meV, on average.", "The bands have a gap of 4.59 eV, against a gap of 3.75 eV in r²SCAN with spin–orbit coupling.", "Within 0.3 eV of their top, the valence bands have maxima at a point near k = (0.35, 0.5, 0.08) (2 valleys), at a point near k = (0.3, 0.35, −0.06) (2 valleys, 0.12 eV lower), at the zone-boundary point k = (0.5, 0.5, 0) (one valley, 0.21 eV lower) and at a point near k = (0, 0.43, 0.12) (2 valleys, 0.30 eV lower). Here k is in the reciprocal axes of the conventional cell. Valleys with a barrier of under 15 meV between them count as one. Where two bands cross, the interpolation can make the crossing look like a valley.", "The sums count the calculated bands' states within 1.2 eV of the band edges, with BoltzTraP2's limit on the Fermi function's argument (fd._FD_XMAX) set to 60. For the second set, our script finds the mean squared velocity at each energy in bins of 0.005 meV, on up to eight randomly shifted k-meshes.", "BoltzTraP2 interpolated the bands from 561 k-points that symmetry leaves distinct, and misses further points near the edges by about 1 meV. The crystal's lattice planes lie up to 9.5 Å apart, so each k-point near a band edge was put on a line of 12 across the zone, at right angles to those planes. As a check, the sums were repeated with lines of half as many, and with a Fourier series that is smoother from one line to the next, each time with other random shifts. That changes the given tables of Seebeck coefficients and conductivities by 2% or less, with a coefficient's size taken as at least 86 μV/K and at most 500.", "The highest power factor is sought among the dopings of 10¹⁷ to 10²¹ per cm³ that give the coefficient the carriers' own sign, and leave the Fermi level within 0.5 eV of the gap. At 900 K it is still rising at one of those limits."]}, "run_times": {"this_property": ["r²SCAN single point, 2 runs (32 atoms): 9 s (24 k-points) and 22 s (90 k-points) on 16 vCPUs (AMD EPYC).", "r²SCAN single point with band energies, 3 runs (32 atoms, 24 k-points): from 15 s (bands at 37 k-points) to 28 s (bands at 30 k-points) on 16 vCPUs (AMD EPYC), summing to 61 s.", "r²SCAN+SOC single point with band energies, 6 runs (32 atoms, 24 k-points): from 40 s (bands at 7 k-points) to 2.5 min (bands at 50 k-points) on 16 vCPUs (Intel Xeon), summing to 11 min.", "Gaussian-process model of a hybrid's correction to the bands, 3 runs: 2 s each on 4 vCPUs (AMD EPYC), summing to 6 s.", "HSE06+SOC single point with band energies, 5 runs (32 atoms, 12 k-points, bands at 6 k-points, light settings): 2.6 to 4.4 min each on 32 vCPUs (Intel Xeon), summing to 17 min.", "r²SCAN+SOC single point with band energies, 7 runs (32 atoms, 24 k-points): from 88 s to 4.7 min (both of those: bands at 54 k-points) on 16 vCPUs (Intel Xeon), summing to 20 min.", "BoltzTraP2, band interpolation and Boltzmann transport, 3 runs (32 atoms): from 16 s to 20 s (both of those: 15 bands, 561 irreducible k-points) on 4 vCPUs (AMD EPYC), summing to 55 s.", "BoltzTraP2, band interpolation and search for valleys (32 atoms, 15 bands, 188 irreducible k-points): 3 s on 4 vCPUs (AMD EPYC).", "Together these used 18 vCPU-hours."]}}